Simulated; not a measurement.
{"formula": "PtIn2", "space_group": "Fm-3m", "property": "optical response and colour of a metal", "method": {"name": "r²SCAN", "program": "dft", "known_error": "In our tests on 21 metals, its reflectance near 633 nm missed the measured one by 4 percentage points in the median, but by 19 to 28 in copper, TiN and AuAl₂, and in an earlier test by 38 in VN."}, "notes": ["The spectrum is that of independent particles, without local fields or spin–orbit coupling. The free electrons' damping isn't calculated, but taken as 0.1 eV. The transitions between bands are smeared by 0.1 eV, and their lifetimes, which would smooth peaks and dips, are left out.", "A reflectance is a flat surface's at normal incidence, and the colour is that of its mirror reflection in daylight. They and ε are means over polarisations. The film is free-standing and has that mean ε, and the sunlight is AM1.5G. The sphere is far smaller than the wavelength, and a value for a range is a mean over photon energy. The dip is the lowest clear local minimum from 390 to 750 nm, and its place is only rough.", "The lowest plasmon is taken as the first energy at which ε₁ rises through zero with an ε₂ under 2, or under 5 if that zero is sharp. The strongest peak of energy loss can lie far higher. Over 8 eV ε₁ often grazes zero, so the plasmon can be many eV wide, and another zero could have counted. Its energy hasn't been tested against measurement."], "structure": {"cell": {"a": 6.404}, "sites": [["Pt", "4a", 0, 0, 0], ["In", "8c", 0.25, 0.25, 0.25]], "relaxed_in": "r²SCAN", "starting_structure": "a measured one from the Crystallography Open Database"}, "values": {"unscreened_plasma_energy_of_free_electrons_eV": 7.96, "lowest_plasmon_eV": 12.91, "interband_onset_eV": null, "reflectance_percent": {"450 nm": 35, "550 nm": 63, "633 nm": 80, "650 nm": 82}, "permittivity_at_633_nm": {"ε1": -12, "ε2": 5.3}, "dip_in_reflectance": {"wavelength_nm": 460, "reflectance_percent": 34}, "interband_ε2": {"0.5 eV": 30, "0.75 eV": 26, "1 eV": 23, "1.25 eV": 15, "1.5 eV": 7.1, "2 eV": 4.4, "3 eV": 12, "5 eV": 3.8}, "plasmonic_quality_−ε1/ε2_at_633_nm": 2.2, "colour_CIELAB": {"L*": 83, "a*": 7, "b*": 28, "C*": 29}, "sunlight_absorbed_by_an_opaque_piece_percent": 24, "daylight_through_a_10_nm_film_percent": 53, "absorption_of_a_small_sphere_in_water_um2_per_um3": {"400 to 700 nm": 27, "700 to 1350 nm": 1.9}, "mean_interband_ε2_from_800_to_2500_nm": 20}, "ground_state": {"method": "r²SCAN", "program": "dft", "energy_above_hull_meV_per_atom": 0, "magnetic_order": "none"}, "notes_on_the_results": {"notes": ["The mean ε₁ first rises through zero at 2.61 eV, but with an ε₂ of 6.4 that is too damped to count as a plasmon. The lowest zero that is sharp, or has little loss, is the plasmon at 12.91 eV.", "Up to 8 eV, the mean ε₂ of the transitions between bands has local peaks of 15 at 3.2 eV, 4.8 at 5.5 eV and 5.6 at 7.4 eV. It is already over 1 at 0.3 eV, the lowest energy that is looked at, so no onset is given. A clear window, in which it stays under 1 just above the plasmon, is looked for only where the plasmon lies under 5 eV.", "Between 0.5 and 5 eV, a small sphere of it in water absorbs with its most prominent peak at 4.72 eV, where its cross-section for each volume is 125 μm² per μm³ and ε is −2.6 + 3.8i. The sphere's plasmon needs ε₁ near −3.5 and a small ε₂."]}, "run_times": {"this_property": ["r²SCAN single point with independent-particle optics (3 atoms, 1,024 k-points, 25 empty bands): 25 s on 4 vCPUs (AMD EPYC)."]}}